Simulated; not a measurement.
{"formula": "Cs3RbZn2Ge2", "space_group": "Pm", "property": "electric field gradients and quadrupole couplings", "method": {"name": "r²SCAN", "program": "dft", "known_error": "In our tests on 74 crystals, 83 quadrupole couplings of various elements lay typically 10% from the measured ones, and within 25% four times in five, though small ones can be far off."}, "notes": ["The gradients are for atoms at rest. Vzz is the tensor's principal value of largest size. A coupling is the size of eQVzz/h, for the isotope's tabulated quadrupole moment Q (Stone, IAEA, INDC(NDS)-0833, 2021). A site's number counts its element's sites in the structure's order."], "caution": "The crystal's structure or ground state is in some doubt; see the notes after the results.", "structure": {"cell": {"a": 6.683, "b": 6.602, "c": 7.341, "beta": 111.3}, "sites": [["Cs", "1a", 0, 0, 0], ["Cs", "1a", 0.3478, 0, 0.6804], ["Cs", "1b", 0.0904, 0.5, 0.3453], ["Rb", "1b", 0.7515, 0.5, 0.6661], ["Zn", "2c", 0.5458, 0.249, 0.1774], ["Ge", "1a", 0.7452, 0, 0.4086], ["Ge", "1b", 0.36, 0.5, 0.9398]], "relaxed_in": "r²SCAN", "starting_structure": "a calculated one from the Open Quantum Materials Database"}, "values": {"sites": {"Cs1": {"Vzz_1e21_V_per_m2": -6.74, "asymmetry": 0.45, "isotope": "133Cs", "quadrupole_coupling_size_MHz": 0.559, "highest_NQR_line_MHz": 0.117}, "Cs2": {"Vzz_1e21_V_per_m2": -2.64, "asymmetry": 0.8, "isotope": "133Cs", "quadrupole_coupling_size_MHz": 0.219, "highest_NQR_line_MHz": 0.044}, "Cs3": {"Vzz_1e21_V_per_m2": -5.88, "asymmetry": 0.57, "isotope": "133Cs", "quadrupole_coupling_size_MHz": 0.487, "highest_NQR_line_MHz": 0.101}, "Rb": {"Vzz_1e21_V_per_m2": -1.03, "asymmetry": 0.76, "isotope": "87Rb", "quadrupole_coupling_size_MHz": 3.33, "highest_NQR_line_MHz": 1.82}, "Zn": {"Vzz_1e21_V_per_m2": -14.0, "asymmetry": 0.32, "Vzz_axis": "towards a neighbouring Ge", "isotope": "67Zn", "quadrupole_coupling_size_MHz": 41.4, "highest_NQR_line_MHz": 12.2}, "Ge1": {"Vzz_1e21_V_per_m2": 1.41, "asymmetry": 0.4, "isotope": "73Ge", "quadrupole_coupling_size_MHz": 6.69, "highest_NQR_line_MHz": 1.1}, "Ge2": {"Vzz_1e21_V_per_m2": 2.43, "asymmetry": 0.66, "isotope": "73Ge", "quadrupole_coupling_size_MHz": 11.5, "highest_NQR_line_MHz": 1.85}}}, "ground_state": {"method": "r²SCAN", "program": "dft", "energy_above_hull_meV_per_atom": 1, "magnetic_order": "none"}, "notes_on_the_results": {"notes": ["The remaining notes are on the crystal's structure and ground state.", "The crystal's relaxation moved far from the starting structure.", "At its size, the gap in r²SCAN is typically 20 to 40% too narrow, by our tests, and can be under half the real one."]}, "run_times": {"this_property": ["r²SCAN single point with electric field gradients (8 atoms, 120 k-points): 43 s on 4 vCPUs (Intel Xeon)."]}}